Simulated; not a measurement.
{"formula": "Rh2CrIn", "space_group": "Fm-3m", "property": "relaxed structure and formation energy", "method": {"name": "r²SCAN", "program": "dft", "known_error": "On magnetic metals in our tests, it missed measured formation enthalpies by 0.08 eV per atom and volumes by 2% on average. Its competing phases and elements may have used any of our builds. Put on one zero, their energies agreed within 0.13 meV per atom in nine of ten, but about one magnetic run in fifty ended in another state."}, "notes": ["A learned potential took the relaxation's first steps, and DFT finished it. No distortion of lower symmetry was looked for, except any that an order of spins or orbitals brings, so the crystal may be unstable against one.", "The hull is built from a list of measured and predicted phases of these elements, in the same method. Most of those were relaxed by a learned potential and then loosely by DFT, which in a few left the potential's cell as it was.", "In our tests the cohesive energies of 22 transition metals missed by 0.4 eV per atom on average, and a compound carries its elements' errors in proportion.", "The states at the Fermi level are averaged over about 0.1 eV.", "Our list of phases has no other structure of this formula, so none was compared.", "r²SCAN puts the magnetic metals Cr, Fe and Co too low in energy beside many of their compounds, so one that has been made can seem unstable, most of all where that element is among its competing phases. In our tests, the formation energies of CoSb, Co₂P, Zr₂Co, HfCo₂, FeGe, FeSi and Cr₃Si lay about 0.1 to 0.2 eV per atom above measured ones, but those of Pt's alloys with Cr or Fe (CrPt₃, FePt, FePt₃ and Fe₃Pt) lay about as far below.", "r²SCAN can give a metal moments that are too large, or that the real one lacks, and can choose the wrong order."], "values": {"formation_energy_eV_per_atom": -0.316, "energy_above_hull_meV_per_atom": 17, "cohesive_energy_eV_per_atom": 4.51, "band_gap_eV": 0.0, "states_at_fermi_level_per_eV_per_atom": 1.08, "unenhanced_sommerfeld_coefficient_mJ_per_K2_per_mol_of_atoms": 2.55, "density_g_per_cm3": 10.18, "volume_Å3_per_atom": 15.2, "magnetic_order": "antiferromagnetic", "kind_of_order_is_decided_in_this_method": true, "net_moment_μB_per_formula_unit": 0.0, "dimensions_of_bonding": 3, "is_polar": false, "nearest_neighbours_Å": {"Rh–Cr": 2.7, "Rh–In": 2.7}, "neighbours": {"Rh": "4 Cr at 2.70 Å, 4 In at 2.70 Å and 6 Rh at 3.12 Å", "Cr": "8 Rh at 2.70 Å and 6 In at 3.12 Å", "In": "8 Rh at 2.70 Å and 6 Cr at 3.12 Å"}, "lowest_mixture_of_other_formulas": [{"formula": "CrRh", "space_group": "P4/mmm", "share_of_atoms": 0.5, "formation_energy_eV_per_atom": -0.15, "structure_is_by_analogy": true}, {"formula": "RhIn", "space_group": "Pm-3m", "share_of_atoms": 0.5, "formation_energy_eV_per_atom": -0.515, "structure_is_from": "the Materials Project"}], "energy_above_that_mixture_meV_per_atom": 17}, "structure": {"cell": {"a": 6.242}, "sites": [["Rh", "8c", 0.25, 0.25, 0.25], ["Cr", "4a", 0, 0, 0], ["In", "4b", 0.5, 0.5, 0.5]], "relaxed_in": "r²SCAN", "before_relaxation": {"source": "a calculated one from the Alexandria database", "space_group": "Fm-3m", "cell": {"a": 6.281}, "sites": [["Rh", "8c", 0.25, 0.25, 0.25], ["Cr", "4a", 0, 0, 0], ["In", "4b", 0.5, 0.5, 0.5]]}}, "notes_on_the_results": {"notes": ["The formation energy is relative to fcc Rh, antiferromagnetic bcc Cr and tetragonal In.", "The relaxed crystal is itself among the listed phases, one built by analogy with a form of Rh₂MnIn."]}, "run_times": {"relaxation_and_ground_state": ["The learned potential PET-OMat, first guess at the structure, which DFT may not use (4 atoms): 6 s on 4 vCPUs (Intel Xeon).", "r²SCAN single point, 6 runs (spin-polarised): from 7 s (4 atoms, 5×5×5 k-mesh) to 27 s (8 atoms, 512 k-points, light settings) on 4 vCPUs (Intel Xeon), summing to 1.7 min.", "r²SCAN single point, 2 runs (spin-polarised): 6 s (8 atoms, 864 k-points) and 13 s (16 atoms, 256 k-points, light settings) on 16 vCPUs.", "r²SCAN relaxation (4 atoms, 9×9×9 k-mesh, spin-polarised, 5 steps): 14 s on 4 vCPUs (Intel Xeon).", "r²SCAN relaxation, 2 runs (spin-polarised, 4 steps): 6 s (8 atoms, 864 k-points) and 8 s (4 atoms, 15×15×15 k-mesh) on 16 vCPUs.", "r²SCAN single point with band energies (8 atoms, 864 k-points, bands at 180 k-points, spin-polarised): 11 s on 16 vCPUs (AMD EPYC).", "Together these used 20 vCPU-minutes."]}}